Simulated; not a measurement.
{"formula": "CoRu7", "space_group": "P-6m2", "property": "phonon-limited electrical resistivity", "method": {"name": "An attempt at harmonic phonons and their coupling to the electrons by linear response in r²SCAN, without spin–orbit coupling, and then at the Boltzmann equation, whose result our own script scales to the converged plasma energy", "program": "dft", "known_error": "In our tests it gave 0.35 to 1.6 times the measured resistivities of 37 compounds, and typically 0.85 times."}, "notes": ["The resistivity is the ordered model's. Scattering by disorder is left out, and can far outweigh the phonons', so the disordered alloy's may be many times higher.", "The remaining notes are on the crystal's structure and ground state.", "r²SCAN puts the magnetic metals Cr, Fe and Co too low in energy beside many of their compounds, so one that has been made can seem unstable, most of all where that element is among its competing phases.", "r²SCAN can give a metal moments that are too large, or that the real one lacks, and can choose the wrong order."], "caution": "Some of these results are doubtful; see the notes after them.", "values": {"resistivity_300K_microohm_cm": null}, "structure": {"cell": {"a": 5.368, "c": 4.224}, "sites": [["Co", "1a", 0, 0, 0], ["Ru", "1d", "1/3", "2/3", 0.5], ["Ru", "3j", 0.5001, 0.4999, 0], ["Ru", "3k", 0.838, 0.162, 0.5]], "relaxed_in": "r²SCAN", "starting_structure": "an ordered model of a disordered alloy, made by putting other elements into a structure from the Materials Project or the Crystallography Open Database and relaxing it with the learned potential PET-OMat"}, "ground_state": {"method": "r²SCAN", "program": "dft", "energy_above_hull_meV_per_atom": 77, "magnetic_order": "antiferromagnetic"}, "notes_on_the_results": {"notes": ["No value is given. The ground state has moments, which a run in PBEsol didn't keep, and this calculation is of the crystal without them.", "The run's numbers follow all the same. They may be far off.", "The DFT code relaxed the crystal again in r²SCAN, where its volume is 0.5% smaller. Linear response gave its harmonic phonons and their coupling to the electrons, on a mesh that stands for a supercell 13 Å wide. The electrons' smearing of 0.4 eV, with which the phonons were calculated, can hide a weak charge-density wave.", "By the Boltzmann equation, phonons give a perfect crystal 12.9 μΩ cm at 300 K, as the inverse of its mean conductivity. It is 14.0 in the plane of a and b, and 11.3 along c.", "Carriers, in r²SCAN: a plasma energy of 6.59 eV, 0.91 states per eV per atom at the Fermi level, and a root mean square speed of 0.49 × 10⁶ m/s. The plasma energy is a root mean square over directions. It is 6.37 in the plane of a and b, and 7.00 along c.", "Scattering: λ = 0.51, and λ_tr = 0.51 with each collision counted by how much it turns the current. Half of λ_tr comes from phonons under 24.0 meV. The lifetime, by Drude's formula, is 8.72 fs.", "In μΩ cm, the resistivity is 1207 λ_tr over the square of the plasma energy in eV, times 0.93 for how fully 300 K excites the phonons, and times 0.98 for the rest: the current favours the states that scatter least, and the bands change within kT of the Fermi level. With only the temperature and the phonons' excitation changed, as in Ziman's formula, it rises by 0.382% per K at 300 K, and falls to 1.4 μΩ cm at 77 K, where that formula errs high. Half of the resistivity at 77 K comes from phonons under 21.8 meV.", "The mean free path, weighted by the current, is 5.66 nm. A square wire 8 nm wide along c, the best of three directions at right angles, would have 15.6 μΩ cm, if its walls scatter every electron diffusely. Wires in other directions may differ: in our two tests on cubic metals, they gave up to 7% more in NiAl, and about twice as much in ReO₃.", "By Drude's formula, the resistivity is scaled from the plasma energy on the Fermi surface's mesh to the converged one. The mean free path isn't scaled, and its change with the mesh isn't given. With an eighth of the points on the mesh for the Fermi surface, the resistivity comes out within 1%, and the wire's differs by 13%. The full mesh's density of states is within 3% of the converged one. The phonons' own mesh wasn't refined. The phonons were calculated directly at none of the wavevectors that would double the primitive cell, so an instability there could be missed.", "The remaining notes are on the crystal's structure and ground state.", "A non-collinear magnetic order, of which none was calculated, is likely to be lower."]}, "run_times": {"this_property": ["r²SCAN single point, 2 runs (8 atoms): 8 s (150 k-points) and 22 s (972 k-points) on 4 vCPUs (AMD EPYC).", "r²SCAN relaxation (8 atoms, 441 k-points, 5 steps): 18 s on 4 vCPUs (AMD EPYC).", "r²SCAN DFPT electron–phonon coupling with its ground state, Boltzmann resistivity and Eliashberg equations (8 atoms, 9×9×9 k-mesh, 3×3×3 q-mesh, 20×20×20 fine k- and q-mesh): 3.0 h on 60 vCPUs (Intel Xeon).", "Together these used 180 vCPU-hours."]}}